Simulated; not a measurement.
{"formula": "Rb2NbI5Cl", "space_group": "I4mm", "property": "effective masses", "method": {"name": "r²SCAN+rVV10 without spin–orbit coupling or phonons, as the bare bands' conductivity masses, averaged over each edge's carriers at 300 K", "program": "The DFT code and BoltzTraP2 26.3.1", "known_error": "We have no test on magnets or on bands as narrow as its holes', whose masses depend strongly on the functional, and whose real carriers often hop as small polarons."}, "notes": ["A carrier's mass is the harmonic mean over directions.", "The distance to the next band is the least at one k-point, among the states within 0.1 eV of the edge.", "The masses are averaged over magnetic domains.", "Spin–orbit coupling on its heavy atoms can change the masses markedly.", "The moments are held in their order, which a real crystal may have lost at 300 K. Another order, even of nearly the same energy, can halve or double a heavy mass.", "Values are capped at 50 mₑ. A heavier mass is only rough, and the interpolation's noise can make it far too light.", "The remaining notes are on the crystal's structure and ground state.", "Without a U, the gap in r²SCAN+rVV10 of a compound with moments on an open d shell can be several times too narrow.", "r²SCAN+rVV10 can choose the wrong magnetic order, or give one to a crystal that really has none."], "caution": "Some of these results are doubtful; see the notes after them.", "values": {"electron_mass_mₑ": 1.3, "electron_masses_by_direction_mₑ": {"in the ab plane": 1.5, "along c": 0.92}, "electron_density_of_states_mass_mₑ": 2.0, "effective_density_of_conduction_states_at_300_K_per_cm3": 6.8e+19, "distance_to_the_next_conduction_band_of_its_spin_eV": 0.06, "hole_mass_mₑ": 11, "hole_masses_by_direction_mₑ": {"in the ab plane": 7.6, "along c": "over 50"}, "hole_density_of_states_mass_mₑ": 7.4, "effective_density_of_valence_states_at_300_K_per_cm3": 5e+20, "distance_to_the_next_valence_band_of_its_spin_eV": 0.44}, "structure": {"cell": {"a": 8.385, "c": 9.982}, "sites": [["Rb", "4b", 0, 0.5, 0], ["Nb", "2a", 0, 0, 0.2447], ["I", "2a", 0, 0, 0.5187], ["I", "8c", 0.2397, 0.2397, 0.2501], ["Cl", "2a", 0, 0, 0.0092]], "relaxed_in": "r²SCAN+rVV10", "starting_structure": "a calculated one from the Alexandria database"}, "ground_state": {"method": "r²SCAN+rVV10", "program": "dft", "energy_above_hull_meV_per_atom": 7, "magnetic_order": "antiferromagnetic"}, "notes_on_the_results": {"notes": ["Holes: 7.62 mₑ in the ab plane and 52 along c, with a harmonic mean of 10.7. Their density-of-states mass, with all bands and valleys, is 7.36 mₑ. At the edge's own wavevector, the next band of its spin lies 0.51 eV lower. Among the states within 0.1 eV of the edge, that vertical distance falls to about 0.44 eV.", "The gap of these bands, 0.56 eV, is well under HSE06's, 1.52, so their edges may be other states than the real ones, or have other shapes.", "The magnetic cell is twice as large as the crystal's primitive cell. That folds the bands, so the next band can be the same one, brought from another wavevector."]}, "run_times": {"this_property": ["r²SCAN+rVV10 single point with band energies, 5 runs (18 atoms, 64 k-points, spin-polarised): from 54 s (bands at 24 k-points) to 9.2 min (bands at 320 k-points) on 16 vCPUs, summing to 18 min.", "BoltzTraP2, band interpolation and Boltzmann transport (18 atoms, 12 bands, 234 irreducible k-points): 3 s on 4 vCPUs (Intel Xeon).", "Together these used 4.9 vCPU-hours."]}}